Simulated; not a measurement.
{"formula": "Ta2O5", "space_group": "Cm", "property": "point defect", "of": {"defect": "C on O's site", "site": ["O", "4b", 0.4255, 0.269, 0.3751]}, "method": {"name": "DD-RSH-CAM supercell at one k-point, with the atoms held where r²SCAN left them after a search in PBEsol, and corrected for its size", "program": "VASP 6.6.1, with our DFT code for the band gap and the permittivities, and pydefect 0.10.1 for the correction", "known_error": "Four deep acceptors' levels were 0.4 to 1.2 eV deeper than measured."}, "notes": ["The remaining notes are on the crystal's structure and ground state.", "In a wide-gap oxide of Ti, V, Nb, Ta, Mo or W, the gap in r²SCAN is typically 0 to 15% below the measured edge of absorption, by our tests."], "caution": "Some of these results are doubtful; see the notes after them.", "structure": {"cell": {"a": 12.646, "b": 6.989, "c": 7.149, "beta": 121.84}, "sites": [["Ta", "2a", 0, 0, 0], ["Ta", "2a", 0.0483, 0, 0.5536], ["Ta", "2a", 0.4796, 0, 0.4523], ["Ta", "2a", 0.5438, 0, 0.0457], ["Ta", "4b", 0.2739, 0.2641, 0.0405], ["O", "2a", 0.0739, 0, 0.3191], ["O", "2a", 0.3158, 0, 0.161], ["O", "2a", 0.5091, 0, 0.7393], ["O", "2a", 0.5946, 0, 0.3662], ["O", "2a", 0.7285, 0, 0.1449], ["O", "2a", 0.8262, 0, 0.9457], ["O", "2a", 0.9562, 0, 0.7042], ["O", "4b", 0.1249, 0.208, 0.0603], ["O", "4b", 0.165, 0.1949, 0.737], ["O", "4b", 0.4238, 0.2005, 0.9943], ["O", "4b", 0.4255, 0.269, 0.3751]], "relaxed_in": "r²SCAN", "starting_structure": "a calculated one from the Materials Project"}, "values": {"host_band_gap_eV": 5.78, "stable_charges": null, "transition_levels": [{"charges": "+4/-2", "above_valence_band_eV": null, "below_conduction_band_eV": null}]}, "ground_state": {"method": "r²SCAN", "program": "our DFT code", "energy_above_hull_meV_per_atom": 56, "magnetic_order": "none"}, "notes_on_the_results": {"notes": ["Charges from +4 to −2 were calculated, in a supercell of 84 atoms whose images lie 10.0 Å apart. There, at one mean-value k-point, away from Γ, VASP relaxed 25 defect structures with PBEsol, and then, with r²SCAN, the best at each charge that the defect held. A relaxation stops, often at its first step in the second functional, once it is predicted to gain under 4 meV more in the first or 8 meV in the second, and that gain is counted. One that runs out of steps may have up to 50 meV left. The size correction (after Kumagai and Oba) uses a static permittivity of 22 to 33 by axis. Of three sites it is on the one that is lowest at a charge of −2, by 0.14 and 0.51 eV in PBEsol. Its other charges were started only there, and on another site its levels may differ. Of the eleven sites that O has, only three were calculated.", "VASP then ran DD-RSH-CAM on seven of the defect's structures and on the perfect cell, with the atoms held. Those are the states that were stable in r²SCAN or might become so, and the hybrid hasn't tested any other charge. The valence-band top is the perfect cell's highest level, moved by r²SCAN's step from its k-point to the true top, and the gap of 5.8 eV is DD-RSH-CAM's by our DFT code. These values leave out spin–orbit coupling, which narrows the ground state's gap by 0.04 eV. DD-RSH-CAM's share of exact exchange falls from 100% at short range to 21% at long range, which is the inverse of the crystal's electronic permittivity, and is half way between at 0.4 Å. Where a band edge is made of d levels whose shell isn't full, DD-RSH-CAM's gap can be far too wide: by 1 to 3 eV in the monoxides from MnO to NiO (Liu et al., 2020, J. Phys.: Condens. Matter 32, 015502). In our tests it is 0.7 eV too wide in TiO₂, whose shell is empty, and in LiCoO₂, whose cobalt has no moment, it is 6.5 eV where HSE06 gives 4.2.", "The study in r²SCAN has these doubts. The closed shell at a charge of 0 came out unstable beside a stable open one, from whose structure it wasn't started. So a lower form or spin of it may have been missed, and its energy and levels aren't settled. That charge may be the lowest in mid-gap, so the energy there isn't settled. The hybrid ran only on its structures, so a level beside a charge of 0 isn't settled here either.", "As the Fermi level rises through the gap, the defect's charge seems to go from +4 to −2. (+4/−2) isn't settled, and came out 3.79 eV above the valence-band top and 1.99 eV below the conduction-band bottom. It takes more than one electron at once (negative U), and there the charge +3 lies 0.16 eV higher, +2 lies 0.09 eV higher, +1 lies 0.98 eV higher, 0 lies 0.50 eV higher and −1 lies 0.19 eV higher.", "Counting from the valence-band top, the study from r²SCAN's energies, in HSE06's gap of 4.6 eV, has (+4/−1) at 3.00 eV; (−1/−2) at 3.02 eV. That puts (+4/−1) 1.63 eV and (−1/−2) 1.62 eV below HSE06's conduction-band bottom. Not all of that study's levels are settled.", "At a charge of −2, it has 3 Ta at 1.98 to 2.02 Å and 1 O at 2.50 Å, where O had 3 Ta at 1.98 to 2.14 Å and 1 O at 2.36 Å. At a charge of +4, it has 1 O at 1.14 Å, where O had 3 Ta at 1.98 to 2.14 Å and 1 O at 2.36 Å (of which 3 Ta are now 2.38 to 3.54 Å away and 1 O is now 3.13 Å away), and lies 1.6 Å off the site, and one O atom has moved 1.9 Å off its site.", "At a charge of +4, DD-RSH-CAM leaves a force of 3.2 eV/Å, net of any in the perfect cell, on an atom, so that state might gain up to some tenths of an eV by relaxing.", "No charge more positive than +4 was calculated, though it may reach one, so a level may be missing. Only the nearest neighbours are listed, so longer bonds may be left out.", "The remaining notes are on the crystal's structure and ground state.", "The crystal lies 56 meV per atom above another structure of this formula, one built by analogy with a form of Nb₂O₅, in space group C2/c.", "Another structure of this formula, one from the Materials Project in space group C2/m, lies 42 meV per atom below the crystal."]}, "run_times": {"this_property": ["Our DFT code, r²SCAN DFPT permittivity and Born charges with their ground state (21 atoms, 48 k-points, further k-points of its own for the field's response): 20 s on 16 vCPUs (AMD EPYC).", "Our DFT code, RPA@r²SCAN dielectric matrix at one q-point with its ground state (21 atoms, 4 k-points, 1,120 empty bands, 150 eV screening cutoff): 36 s on 16 vCPUs (AMD EPYC).", "Our DFT code, DD-RSH-CAM single point (21 atoms, 3×3×3 k-mesh): 98 s on 16 vCPUs (AMD EPYC).", "Our DFT code, DD-RSH-CAM's screened stand-in single point with band energies (21 atoms, 3×3×3 k-mesh, bands at 6 k-points): 2.8 min on 16 vCPUs (AMD EPYC).", "Our DFT code, r²SCAN single point (21 atoms, 48 k-points): 16 s on 4 vCPUs (AMD EPYC).", "Our DFT code, HSE06 single point with band energies (21 atoms, 3×3×3 k-mesh, bands at 6 k-points): 1.9 min on 16 vCPUs (AMD EPYC).", "Our DFT code, r²SCAN single point with band energies (21 atoms, 75 k-points, bands at 4 k-points): 26 s on 4 vCPUs (AMD EPYC).", "Our DFT code, r²SCAN DFPT Γ-point phonons, permittivity and Born charges with their ground state (21 atoms, 48 k-points, further k-points of its own for the field's response): 69 s on 16 vCPUs (AMD EPYC).", "pydefect, finite-size charge corrections, 34 runs: 2 to 4 s each on 4 vCPUs, summing to 90 s.", "Its runs, timed or not, include those on the perfect crystal, and the semilocal search for the defect's structures."]}}